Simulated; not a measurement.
{"formula": "Sc4PtCu3", "space_group": "P4/mmm", "property": "electric field gradients and quadrupole couplings", "method": {"name": "r²SCAN", "program": "dft", "known_error": "In our tests on 74 crystals, 83 quadrupole couplings of various elements lay typically 10% from the measured ones, and within 25% four times in five, though small ones can be far off."}, "notes": ["Spin–orbit coupling is left out, which can move the gradients at and beside Pt. In our tests it moved some heavy elements' by next to nothing, and Bi's in Bi₂Se₃ by over half."], "caution": "Some of these results are doubtful; see the notes after them.", "values": {"sites": null}, "structure": {"cell": {"a": 4.596, "c": 6.487}, "sites": [["Sc", "4i", 0, 0.5, 0.2511], ["Pt", "1a", 0, 0, 0], ["Cu", "1b", 0, 0, 0.5], ["Cu", "1c", 0.5, 0.5, 0], ["Cu", "1d", 0.5, 0.5, 0.5]], "relaxed_in": "r²SCAN", "starting_structure": "a calculated one from the Alexandria database"}, "ground_state": {"method": "r²SCAN", "program": "dft", "energy_above_hull_meV_per_atom": 7, "magnetic_order": "none"}, "notes_on_the_results": {"notes": ["The gradients are for atoms at rest. Vzz is the tensor's principal value of largest size, in 10²¹ V/m², and η its asymmetry. A site's number counts its element's sites in the structure's order. None is given as a value, since a gradient at Pt didn't settle.", "The gradient at Pt didn't settle, since its Vzz of about −0.09 changes by 0.16 on a coarser mesh of k-points.", "Vzz at other sites: Sc +0.76 (with η = 0.91, so of unsure sign), Cu1 +1.00, Cu2 −0.97, Cu3 −0.14. Vzz at Cu3 is unsure, since it changes much with the k-points.", "At another element's site that isn't called unsure, a coarser mesh of k-points may change the gradient by up to a quarter, or by 0.04 × 10²¹ V/m² where it is small.", "The remaining notes are on the crystal's structure and ground state.", "The crystal lies 7 meV per atom above another structure of this formula, one built by analogy with a form of Sc₄Ni₃Pt, in space group R-3m."]}, "run_times": {"this_property": ["r²SCAN single point with electric field gradients (8 atoms, 2,916 k-points, 800 eV cutoff): 43 s on 16 vCPUs (AMD EPYC).", "r²SCAN single point with electric field gradients (8 atoms, 1,372 k-points, 800 eV cutoff): 79 s on 4 vCPUs (AMD EPYC).", "Together these used 17 vCPU-minutes."]}}